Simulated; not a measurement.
{"formula": "GdC2", "space_group": "I4/mmm", "property": "relaxed structure and ground state", "method": {"name": "r²SCAN", "program": "dft", "in_general": "The crystal is relaxed with density functional theory in a plane-wave PAW code, using r²SCAN, a meta-GGA functional, with spin. DFT starts from a learned potential's guess (PET-MAD or PET-OMat) where that lies near the starting structure, and from the starting structure too where the guess goes far. A few collinear magnetic orders are tried wherever a moment survives, and the relaxation keeps the starting symmetry unless such an order lowers it. All this is at 0 K, for perfectly ordered crystals, without zero-point energy, spin–orbit coupling, a Hubbard U or long-range dispersion forces."}, "values": {"volume_Å3_per_atom": 14.48, "density_g_per_cm3": 6.93, "formation_energy_eV_per_atom": -0.309, "cohesive_energy_eV_per_atom": 6.73, "band_gap_eV": 0.0, "magnetic_order": "antiferromagnetic", "net_spin_moment_μB_per_formula_unit": 0.0, "largest_atomic_spin_moment_μB": 6.93}, "structure": {"cell": {"a": 3.723, "c": 6.266}, "sites": [["Gd", "2a", 0, 0, 0], ["C", "4e", 0, 0, 0.397]], "relaxed_in": "r²SCAN", "starting_structure": "a calculated one from the Materials Project", "before_relaxation": {"space_group": "I4/mmm", "cell": {"a": 3.723, "c": 6.265}, "sites": [["Gd", "2a", 0, 0, 0], ["C", "4e", 0, 0, 0.3968]]}}, "notes_on_the_results": {"notes": ["Relaxed GdC₂: space group I4/mmm, 3 atoms in the primitive cell, 14.48 Å³ per atom, 6.93 g/cm³", "Neighbours: Gd has 10 C (2 at 2.49 and 8 at 2.71 Å) and 4 Gd at 3.72 Å. C has 1 C at 1.29 Å and 5 Gd (1 at 2.49 and 4 at 2.71 Å).", "Formation energy: −0.309 eV per atom, from ferromagnetic hcp Gd (space group P6_3/mmc) and graphite (space group P6_3/mmc).", "Cohesive energy: 6.73 eV per atom, from free atoms. The elements' own are Gd 4.02, C 7.61. These all leave out spin–orbit coupling, which usually lowers a free atom's energy more than a bound one's, and so would probably lower the crystal's cohesive energy.", "Magnetism: antiferromagnetic, with no net moment. Spins are parallel out to 3.72 Å, and opposed in all of the Gd–Gd pairs at 4.09 Å and in none at 5.27 Å. The spins form alternating (001) layers, 3.1 Å apart. The moments within atomic spheres, whose radii are about 0.4 of each atom's shortest bond and so grow with it, are Gd ±6.93 μB.", "This is the lowest state found from seven collinear starts. On the structure relaxed from parallel spins, rougher runs with fewer k-points give the states these energies in meV per Gd, by the share of Gd–Gd pairs that are opposed: this order (none at 3.73 Å, all at 4.09 Å and none at 6.26 Å), −18.6; half at 3.73 Å, half at 4.09 Å and all at 6.26 Å, −16.1; half at 3.73 Å, half at 4.09 Å and none at 6.26 Å, −9.0; none at 3.73 Å, half at 4.09 Å and all at 6.26 Å, −5.6; all at 3.73 Å, half at 4.09 Å and none at 6.26 Å, −0.5; parallel, 0. With each relaxed and with the full k-points, this state lies 20 meV per Gd below parallel spins. The list leaves out further states, from −0.1 up.", "Band gap (r²SCAN): none, so it is a metal. The density of states at the Fermi level, averaged over about 0.1 eV, is 0.26 per eV per atom."]}, "run_times": {"this_calculation": ["r²SCAN single point, 10 runs (spin-polarised): from 5 s (3 atoms, 200 k-points) to 24 s (12 atoms, 216 k-points, light settings) on 4 vCPUs, summing to 2.1 min.", "r²SCAN single point (6 atoms, 2,744 k-points, spin-polarised): 8 s on 16 vCPUs (AMD EPYC).", "r²SCAN relaxation, 3 runs (spin-polarised): from 7 s (3 atoms, 800 k-points, 5 steps) to 33 s (3 atoms, 5,488 k-points, 5 steps) on 4 vCPUs, summing to 51 s.", "r²SCAN single point with band energies (6 atoms, 2,744 k-points, bands at 233 k-points, spin-polarised): 16 s on 16 vCPUs (Intel Xeon).", "Together these used 18 vCPU-minutes."]}}